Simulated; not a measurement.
{"formula": "CaMgAmNbO6", "space_group": "Pc", "property": "Bader charges", "method": {"name": "r²SCAN, with Bader's analysis of the density", "program": "our DFT code", "known_error": "In our tests on over 100 crystals, our DFT code's and VASP's mean charges of an element differed by 0.01 e in the median, and by about 0.3 e at most, in perchlorates, where our DFT code's match a calculation with all the electrons."}, "notes": ["A Bader charge is not an oxidation state: in a salt it's usually smaller, and in an alloy it also counts how the atoms share the space.", "Our own script averages the atoms' charges, and gives any maximum of the density on a bond between two like atoms of a non-metal or metalloid to those atoms.", "The values leave out spin–orbit coupling.", "The remaining notes are on the crystal's structure and ground state.", "Nearly all the compounds of Am from which the hull is built are copies of like elements' compounds, so a missing competing phase is likelier than usual.", "A partly filled 5f shell has several states in r²SCAN, and a calculation can end in one that is up to 0.1 eV per atom above the lowest, with another gap and another ranking of the magnetic orders. In our tests against measurement, r²SCAN bound trivalent americium too weakly, by about 0.8 eV for each Am atom, and tetravalent by 0.4. So it can make americium divalent where it really isn't.", "The ground state's moments on americium are the spins alone, without the orbital moments that spin–orbit coupling brings. In trivalent americium, the usual kind, the orbital moment cancels the spin, so americium may really have no moment.", "r²SCAN puts the filled 5f levels of americium too high and the empty ones too low, so the real gap may be much wider than r²SCAN's, as it was by 1.5 to 2 eV in our tests of three dioxides.", "The ground state's two gaps alone don't show whether spin–orbit coupling has inverted the bands.", "With spin–orbit coupling a gap in r²SCAN is usually too narrow, unless the bands are inverted, so it needn't be nearer the real one than the gap without.", "r²SCAN can choose the wrong magnetic order, or give one to a crystal that really has none."], "structure": {"cell": {"a": 5.48, "b": 5.63, "c": 9.536, "beta": 124.89}, "sites": [["Ca", "2a", 0, 0.199, 0], ["Mg", "2a", 0.2414, 0.2487, 0.7504], ["Am", "2a", 0.483, 0.2973, 0.4972], ["Nb", "2a", 0.7406, 0.2481, 0.2488], ["O", "2a", 0.0864, 0.0572, 0.2969], ["O", "2a", 0.4021, 0.4371, 0.2104], ["O", "2a", 0.5088, 0.0524, 0.7026], ["O", "2a", 0.5841, 0.2773, 0.0055], ["O", "2a", 0.8943, 0.2158, 0.4961], ["O", "2a", 0.9804, 0.4591, 0.7986]], "relaxed_in": "r²SCAN", "starting_structure": "a guess, made by putting other elements into another crystal's structure, with its cell estimated from like compounds, by learned potentials and a fit to DFT's volumes"}, "values": {"mean_charges_e": {"Ca": 1.61, "Mg": 1.76, "Am": 2.09, "Nb": 2.83, "O": -1.38}, "mean_basin_volumes_Å3": {"Ca": 11.6, "Mg": 4.5, "Am": 16.9, "Nb": 8.7, "O": 13.2}}, "ground_state": {"method": "r²SCAN", "program": "our DFT code", "energy_above_hull_meV_per_atom": 16, "magnetic_order": "ferromagnetic"}, "run_times": {"this_property": ["Our DFT code, r²SCAN single point with Bader charges (20 atoms, 192 k-points, spin-polarised): 1.8 min on 16 vCPUs (Intel Xeon)."]}}